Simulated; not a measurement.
{"formula": "SrGdAgSe2S", "space_group": "Cmcm", "property": "altermagnetism and spin splitting", "method": {"name": "r²SCAN+rVV10", "program": "dft", "known_error": "Its classing of a given order agreed with a second analysis for all 137 antiferromagnets in our tests, so it is as sure as the calculated order and structure."}, "notes": ["These values belong to the calculated collinear order, which may well not be the real one, and another order would have others.", "In the calculated order, spins are opposed in all of the Gd–Gd pairs at 4.16 Å and in none at 5.20 Å. The real crystal's pattern can be another.", "The remaining notes are on the crystal's structure and ground state.", "The gap in r²SCAN+rVV10 is typically 20 to 30% too narrow, by our tests.", "r²SCAN+rVV10 can choose the wrong magnetic order, or give one to a crystal that really has none."], "values": {"is_altermagnet": false, "largest_spin_moment_within_a_sphere_μB": 6.98, "best_other_order_less_best_altermagnet_meV_per_magnetic_atom": -0.6}, "structure": {"cell": {"a": 4.16, "b": 13.578, "c": 10.404}, "sites": [["Ag", "4c", 0, 0.4757, 0.25], ["Sr", "4c", 0, 0.7429, 0.25], ["Gd", "4a", 0, 0, 0], ["Se", "8f", 0, 0.3554, 0.0556], ["S", "4c", 0, 0.0836, 0.25]], "relaxed_in": "r²SCAN+rVV10", "starting_structure": "a calculated one from the Open Quantum Materials Database"}, "ground_state": {"method": "r²SCAN+rVV10", "program": "dft", "energy_above_hull_meV_per_atom": 7, "magnetic_order": "antiferromagnetic"}, "notes_on_the_results": {"notes": ["It isn't an altermagnet, since a translation takes one spin's atoms to the other's, which makes the two spins' bands the same at every k-point. Of the orders that were searched, the best altermagnet lies 0.6 meV per Gd higher. That compares the best order of each sort on the structure and k-points of the search's rougher runs, and so leaves out what each gains by relaxing."]}}